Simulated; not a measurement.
{"formula": "Rb2CuCl7", "space_group": "I4/mmm", "property": "band gap under pressure", "method": {"name": "r²SCAN+rVV10, from cells of slightly less and more volume with the shape and atoms relaxed, at 0 K", "program": "dft", "known_error": "In our tests of r²SCAN on nine mostly stiff crystals without moments, the gap's dE/d ln V was on average 1.0 eV from the measured one and its dE/dP 7 meV per GPa, though a soft crystal's error per GPa can be many times that."}, "notes": ["The remaining notes are on the crystal's structure and ground state.", "DFT overbinds the Cl₃⁻ ion. In our test of the free ion, Cl⁻ and Cl₂ bind by 1.07 eV in CCSD(T), but by 1.50 in r²SCAN and 1.29 in HSE06. So a crystal that holds it can seem more stable than it is, by about that difference for each ion. In our tests on three salts of Br₃⁻ and I₃⁻, which are measured from the solid halogens, r²SCAN and HSE06 differed by under 0.1 eV, against 0.6 to 0.7 for those of F₃⁻.", "r²SCAN+rVV10 puts Cu's and Ag's filled d levels too high, so such a compound's gap is typically 1 to 2 eV too narrow, and can close."], "caution": "Some of these results are doubtful; see the notes after them.", "structure": {"cell": {"a": 7.305, "c": 10.156}, "sites": [["Rb", "4d", 0, 0.5, 0.25], ["Cu", "2a", 0, 0, 0], ["Cl", "2b", 0, 0, 0.5], ["Cl", "4e", 0, 0, 0.2756], ["Cl", "8h", 0.2109, 0.2109, 0]], "relaxed_in": "r²SCAN+rVV10", "starting_structure": "a calculated one from the Alexandria database"}, "values": {"gap_slope_with_pressure_meV_per_GPa": -28.6, "gap_slope_with_log_volume_eV": 0.55, "least_direct_gap_slope_with_log_volume_eV": 0.59, "hydrostatic_bulk_modulus_GPa": 19.3}, "ground_state": {"method": "r²SCAN+rVV10", "program": "dft", "energy_above_hull_meV_per_atom": 21, "band_gap_eV": 0.94, "magnetic_order": "none"}, "notes_on_the_results": {"notes": ["With 2% less and more volume (steps of 0.02 in ln V), and the shape and atoms relaxed, the pressure changes by +0.41 and −0.36 GPa, which is a bulk modulus of 19.3 GPa. Each 1% of volume changes a by 0.31% and c by 0.37%.", "The r²SCAN+rVV10 gap changes by −14 meV when squeezed and by +9 meV when stretched, so dE/d ln V is 0.55 eV and dE/dP is −28.6 meV per GPa.", "The least direct gap changes by −14 meV when squeezed and by +9 meV when stretched, so its dE/d ln V is 0.59 eV and its dE/dP is −30.7 meV per GPa.", "In this method a strain lowers the structure's energy, so it is mechanically unstable, and these results are for it with its symmetry kept.", "A slope of under 1 eV in the volume is within the method's error, so even its sign is unsure.", "The remaining notes are on the crystal's structure and ground state.", "Another structure of this formula, one built by analogy with a form of Rb₂AgCl₇, in space group C2/m, lies 5 meV per atom below the crystal."]}, "run_times": {"this_property": ["r²SCAN+rVV10 relaxation in a fixed cell, 5 runs (10 atoms, 5×5×5 k-mesh): from 3 s (2 steps) to 14 s (4 steps) on 16 vCPUs, summing to 38 s.", "r²SCAN+rVV10 single point with band energies, 3 runs (10 atoms, bands at 35 k-points): from 22 s to 23 s (both of those: 75 k-points) on 4 vCPUs (Intel Xeon), summing to 67 s.", "Together these used 15 vCPU-minutes."]}}